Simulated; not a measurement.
{"series": "Ions by the loss of H from SnH₃₋ₙ(NMe2)ₙ, in the gas", "what_changes": "the number of H ligands that NMe2 replaces, n", "about": "These values are gathered from the members' own records, and the series may have further members that aren't given here. A pair of members is compared in the methods that have both. The methods disagree on it if two put it in opposite orders, each by more than any stated margin, and it's otherwise too close to tell if one is within that margin. Signs are counted likewise. A percentage is null where the mean size is within the margin. Agreement between methods doesn't show that they're right.", "quantities": [{"quantity": "the threshold at 0 K of dissociative attachment, with the electron on what is lost, in eV", "methods_and_checks": ["A threshold is the least energy that an electron has to bring for the parts at rest, with no barrier or resonance calculated, and a negative one means that the step gives out energy. Single points in PySCF, in a triple-zeta basis with diffuse functions (quadruple zeta for CCSD(T)), on ωB97X-D3(BJ) structures, with a shared spin–orbit shift and, unless the value is vertical, zero-point energy. A member may never have been made. Each ion has the lowest form that any start reached. Other isomers weren't searched for, and may lie lower. Thresholds of attachment aren't checked against measurements."], "members": [{"member": "e⁻ + SnH3 → SnH2 + H⁻", "ωB97M-V": 1.27, "PBE0-D3(BJ)": 1.45, "r²SCAN-D4": 1.48, "B2GP-PLYP-D3(BJ)": 1.43, "CCSD(T)": 1.29}, {"member": "e⁻ + SnH2(NMe2) → SnH(NMe2) + H⁻", "ωB97M-V": 0.73, "PBE0-D3(BJ)": 0.91, "r²SCAN-D4": 0.91, "B2GP-PLYP-D3(BJ)": 0.84, "CCSD(T)": 0.69}, {"member": "e⁻ + SnH(NMe2)2 → Sn(NMe2)2 + H⁻", "ωB97M-V": 0.41, "PBE0-D3(BJ)": 0.61, "r²SCAN-D4": 0.62, "B2GP-PLYP-D3(BJ)": 0.52, "CCSD(T)": 0.39}], "agreement": {"margin": 0.05, "all methods": {"on_each_member's_sign": {"agree": 3, "disagree": 0}, "on_each_pair's_order": {"agree": 3, "disagree": 0}}, "PBE0-D3(BJ) against ωB97M-V": {"on_each_member's_sign": {"agree": 3, "disagree": 0}, "on_each_pair's_order": {"agree": 3, "disagree": 0}, "mean_difference": 0.187, "mean_absolute_difference_as_percent_of_the_mean_size": 23.2, "mean_absolute_difference_in_changes_between_members_as_percent_of_their_mean_size": 2.3}, "r²SCAN-D4 against ωB97M-V": {"on_each_member's_sign": {"agree": 3, "disagree": 0}, "on_each_pair's_order": {"agree": 3, "disagree": 0}, "mean_difference": 0.2, "mean_absolute_difference_as_percent_of_the_mean_size": 24.9, "mean_absolute_difference_in_changes_between_members_as_percent_of_their_mean_size": 3.5}, "B2GP-PLYP-D3(BJ) against ωB97M-V": {"on_each_member's_sign": {"agree": 3, "disagree": 0}, "on_each_pair's_order": {"agree": 3, "disagree": 0}, "mean_difference": 0.127, "mean_absolute_difference_as_percent_of_the_mean_size": 15.8, "mean_absolute_difference_in_changes_between_members_as_percent_of_their_mean_size": 5.8}, "CCSD(T) against ωB97M-V": {"on_each_member's_sign": {"agree": 3, "disagree": 0}, "on_each_pair's_order": {"agree": 3, "disagree": 0}, "mean_difference": -0.0133, "mean_absolute_difference_as_percent_of_the_mean_size": 3.3, "mean_absolute_difference_in_changes_between_members_as_percent_of_their_mean_size": 7.0}}}, {"quantity": "the threshold at 0 K of dissociative ionisation, in eV", "methods_and_checks": ["A threshold is the least energy that an electron has to bring for the parts at rest, with no barrier or resonance calculated, and a negative one means that the step gives out energy. Single points in PySCF, in a triple-zeta basis with diffuse functions (quadruple zeta for CCSD(T)), on ωB97X-D3(BJ) structures, with a shared spin–orbit shift and, unless the value is vertical, zero-point energy. A member may never have been made. Each ion has the lowest form that any start reached. Other isomers weren't searched for, and may lie lower. The check that follows covers only the members that are marked as within it. On 16 measured thresholds of dissociative ionisation (of halomethanes, three hydrides and three carbonyls), ωB97M-V is off by a mean of 0.25 eV (2.1%), which passes the limit of 3% that was set beforehand, as do its trends."], "members": [{"member": "e⁻ + SnH3 → SnH2⁺ (as loosely held pieces) + H + 2 e⁻", "note": "SnH2⁺ has 2 stretched or broken Sn–H bonds (2.47 Å) and 1 new H–H contact at a bonding distance (0.76 Å). Without the long bonds, its pieces are Sn (Hirshfeld charge +0.86) and H2 (Hirshfeld charge +0.14). So this value isn't comparable with an intact ion's.", "ωB97M-V": 9.75, "PBE0-D3(BJ)": 9.78, "r²SCAN-D4": 9.97, "B2GP-PLYP-D3(BJ)": 9.56, "CCSD(T)": 9.76}, {"member": "e⁻ + SnH2(NMe2) → SnH(NMe2)⁺ + H + 2 e⁻", "ωB97M-V": 9.22, "PBE0-D3(BJ)": 9.11, "r²SCAN-D4": 9.2, "B2GP-PLYP-D3(BJ)": 9.12, "CCSD(T)": 9.28}, {"member": "e⁻ + SnH(NMe2)2 → Sn(NMe2)2⁺ + H + 2 e⁻", "ωB97M-V": 8.29, "PBE0-D3(BJ)": 8.15, "r²SCAN-D4": 8.19, "B2GP-PLYP-D3(BJ)": 8.09, "CCSD(T)": 8.28}], "agreement": {"margin": 0.05, "all methods": {"on_each_member's_sign": {"agree": 3, "disagree": 0}, "on_each_pair's_order": {"agree": 3, "disagree": 0}}, "PBE0-D3(BJ) against ωB97M-V": {"on_each_member's_sign": {"agree": 3, "disagree": 0}, "on_each_pair's_order": {"agree": 3, "disagree": 0}, "mean_difference": -0.0733, "mean_absolute_difference_as_percent_of_the_mean_size": 1.0, "mean_absolute_difference_in_changes_between_members_as_percent_of_their_mean_size": 11.6}, "r²SCAN-D4 against ωB97M-V": {"on_each_member's_sign": {"agree": 3, "disagree": 0}, "on_each_pair's_order": {"agree": 3, "disagree": 0}, "mean_difference": 0.0333, "mean_absolute_difference_as_percent_of_the_mean_size": 1.2, "mean_absolute_difference_in_changes_between_members_as_percent_of_their_mean_size": 21.9}, "B2GP-PLYP-D3(BJ) against ωB97M-V": {"on_each_member's_sign": {"agree": 3, "disagree": 0}, "on_each_pair's_order": {"agree": 3, "disagree": 0}, "mean_difference": -0.163, "mean_absolute_difference_as_percent_of_the_mean_size": 1.8, "mean_absolute_difference_in_changes_between_members_as_percent_of_their_mean_size": 6.8}, "CCSD(T) against ωB97M-V": {"on_each_member's_sign": {"agree": 3, "disagree": 0}, "on_each_pair's_order": {"agree": 3, "disagree": 0}, "mean_difference": 0.02, "mean_absolute_difference_as_percent_of_the_mean_size": 0.3, "mean_absolute_difference_in_changes_between_members_as_percent_of_their_mean_size": 4.8}}}, {"quantity": "the threshold at 0 K of dissociative attachment, with the electron on what remains, in eV", "methods_and_checks": ["A threshold is the least energy that an electron has to bring for the parts at rest, with no barrier or resonance calculated, and a negative one means that the step gives out energy. Single points in PySCF, in a triple-zeta basis with diffuse functions (quadruple zeta for CCSD(T)), on ωB97X-D3(BJ) structures, with a shared spin–orbit shift and, unless the value is vertical, zero-point energy. A member may never have been made. Each ion has the lowest form that any start reached. Other isomers weren't searched for, and may lie lower. Thresholds of attachment aren't checked against measurements."], "members": [{"member": "e⁻ + SnH3 → SnH2⁻ + H", "ωB97M-V": 0.9, "PBE0-D3(BJ)": 0.8, "r²SCAN-D4": 0.81, "B2GP-PLYP-D3(BJ)": 0.83, "CCSD(T)": 0.84}, {"member": "e⁻ + SnH2(NMe2) → SnH(NMe2)⁻ + H", "ωB97M-V": 0.89, "PBE0-D3(BJ)": 0.84, "r²SCAN-D4": 0.89, "B2GP-PLYP-D3(BJ)": 0.82, "CCSD(T)": 0.83}, {"member": "e⁻ + SnH(NMe2)2 → Sn(NMe2)2⁻ + H", "ωB97M-V": 0.71, "PBE0-D3(BJ)": 0.68, "r²SCAN-D4": 0.75, "B2GP-PLYP-D3(BJ)": 0.63, "CCSD(T)": 0.66}], "agreement": {"margin": 0.05, "all methods": {"on_each_member's_sign": {"agree": 3, "disagree": 0}, "on_each_pair's_order": {"agree": 2, "disagree": 0, "too_close_to_tell": 1}}, "PBE0-D3(BJ) against ωB97M-V": {"on_each_member's_sign": {"agree": 3, "disagree": 0}, "on_each_pair's_order": {"agree": 2, "disagree": 0, "too_close_to_tell": 1}, "mean_difference": -0.06, "mean_absolute_difference_as_percent_of_the_mean_size": 7.2, "mean_absolute_difference_in_changes_between_members_as_percent_of_their_mean_size": 36.8}, "r²SCAN-D4 against ωB97M-V": {"on_each_member's_sign": {"agree": 3, "disagree": 0}, "on_each_pair's_order": {"agree": 2, "disagree": 0, "too_close_to_tell": 1}, "mean_difference": -0.0167, "mean_absolute_difference_as_percent_of_the_mean_size": 5.2, "mean_absolute_difference_in_changes_between_members_as_percent_of_their_mean_size": 68.4}, "B2GP-PLYP-D3(BJ) against ωB97M-V": {"on_each_member's_sign": {"agree": 3, "disagree": 0}, "on_each_pair's_order": {"agree": 2, "disagree": 0, "too_close_to_tell": 1}, "mean_difference": -0.0733, "mean_absolute_difference_as_percent_of_the_mean_size": 8.8, "mean_absolute_difference_in_changes_between_members_as_percent_of_their_mean_size": 5.3}, "CCSD(T) against ωB97M-V": {"on_each_member's_sign": {"agree": 3, "disagree": 0}, "on_each_pair's_order": {"agree": 2, "disagree": 0, "too_close_to_tell": 1}, "mean_difference": -0.0567, "mean_absolute_difference_as_percent_of_the_mean_size": 6.8, "mean_absolute_difference_in_changes_between_members_as_percent_of_their_mean_size": 5.3}}}]}